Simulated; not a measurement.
{"formula": "Ba3CaZn2", "space_group": "P4mm", "property": "magnetic moments under pressure", "method": {"name": "r²SCAN, from cells of slightly less and more volume with the shape and atoms relaxed, at 0 K", "program": "dft", "known_error": "In our tests of r²SCAN on three strongly magnetic metals, the net moment's fall with pressure was within 12% of the measured one in two of them, but three times too small in YFe₂, and in 29 crystals whose d ln m/d ln V was 1 or more, another meta-GGA found no magnetic order in half, and typically differed by a factor of two in the rest."}, "caution": "The crystal's structure or ground state is in some doubt; see the notes after the results.", "structure": {"cell": {"a": 4.046, "c": 14.718}, "sites": [["Ba", "1a", 0, 0, 0], ["Ba", "1a", 0, 0, 0.2636], ["Ba", "1b", 0.5, 0.5, 0.5285], ["Ca", "1b", 0.5, 0.5, 0.7743], ["Zn", "1a", 0, 0, 0.6709], ["Zn", "1b", 0.5, 0.5, 0.1316]], "relaxed_in": "r²SCAN", "starting_structure": "a calculated one from the Open Quantum Materials Database"}, "values": {"log_moment_slope_with_log_volume": 2.62, "hydrostatic_bulk_modulus_GPa": null}, "ground_state": {"method": "r²SCAN", "program": "dft", "energy_above_hull_meV_per_atom": 25, "magnetic_order": "ferromagnetic", "kind_of_order_is_decided_in_this_method": false}, "notes_on_the_results": {"notes": ["With 2% less and more volume (steps of 0.02 in ln V), and the shape and atoms relaxed, in the same magnetic order, the pressure changes by +0.33 and −0.31 GPa, which is a bulk modulus of 16.1 GPa. Each 1% of volume changes a by 0.27% and c by 0.45%. Since layers, chains and molecules are too easily squeezed without dispersion forces, that modulus can't be trusted, and nor can a slope per GPa, so neither counts as a result.", "The integral of the spin density's size, which is 0.17 μB per atom, changes by −5.79% when squeezed and by +4.70% when stretched, so d ln m/d ln V is 2.62. The net moment changes by −0.013 and −0.001 μB per formula unit.", "The remaining notes are on the crystal's structure and ground state.", "The magnetic order is undecided, since a rougher run with opposed spins, which are slight within the atomic spheres, ended near or below parallel spins and wasn't followed up. DFT often gives a metal weak moments that the real one lacks, so this one's may not be real."]}, "run_times": {"this_property": ["r²SCAN relaxation in a fixed cell, 5 runs (6 atoms, 392 k-points, spin-polarised): from 29 s (1 step) to 61 s (3 steps) on 16 vCPUs (AMD EPYC), summing to 4.1 min."]}}